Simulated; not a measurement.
{"formula": "Rh3Cu7", "space_group": "C2/m", "property": "relaxed structure and formation energy", "method": {"name": "r²SCAN", "program": "dft", "known_error": "On alloys and other crystals with few anions or none in our tests, it missed measured formation enthalpies by 0.05 eV per atom and volumes by 1.5% on average. Its competing phases and elements may have used any of our builds. Put on one zero, their energies agreed within 0.13 meV per atom in nine of ten, but about one magnetic run in fifty ended in another state."}, "notes": ["A learned potential took the relaxation's first steps, and DFT finished it. No distortion of lower symmetry was looked for, except any that an order of spins or orbitals brings, so the crystal may be unstable against one.", "The hull is built from a list of measured and predicted phases of these elements, in the same method. Most of those were relaxed by a learned potential and then loosely by DFT, which in a few left the potential's cell as it was.", "In our tests the cohesive energies of 22 transition metals missed by 0.4 eV per atom on average, and a compound carries its elements' errors in proportion.", "The states at the Fermi level are averaged over about 0.1 eV.", "A label such as Rh1 counts that element's sites, in the structure's order.", "The formation energy is relative to fcc Rh and fcc Cu.", "Our list of phases has no other structure of this formula, so none was compared."], "values": {"formation_energy_eV_per_atom": 0.055, "energy_above_hull_meV_per_atom": 55, "cohesive_energy_eV_per_atom": 4.3, "band_gap_eV": 0.0, "states_at_fermi_level_per_eV_per_atom": 0.94, "unenhanced_sommerfeld_coefficient_mJ_per_K2_per_mol_of_atoms": 2.21, "density_g_per_cm3": 10.2, "volume_Å3_per_atom": 12.26, "magnetic_order": "none", "dimensions_of_bonding": 3, "is_polar": false, "nearest_neighbours_Å": {"Rh–Cu": 2.55, "Cu–Cu": 2.56}, "neighbours": {"Rh1": "12 Cu (10 at 2.58 and 2 at 2.59 Å) [cuboctahedron]", "Rh2": "10 Cu at 2.55 to 2.64 Å and 2 Rh at 2.63 Å [cuboctahedron]", "Cu1": "4 Rh (2 at 2.55 and 2 at 2.59 Å) and 8 Cu (4 at 2.57 and 4 at 2.60 Å) [cuboctahedron]", "Cu2": "7 Cu (2 at 2.56, 3 at 2.59 and 2 at 2.62 Å) and 5 Rh (1 at 2.57, 1 at 2.58 and 3 at 2.61 Å) [cuboctahedron]", "Cu3": "8 Cu at 2.56 to 2.60 Å and 4 Rh (2 at 2.58 and 2 at 2.59 Å) [cuboctahedron]", "Cu4": "7 Cu at 2.56 to 2.62 Å and 5 Rh (4 at 2.58 and 1 at 2.64 Å) [cuboctahedron]"}, "lowest_mixture_of_other_formulas": [{"formula": "Cu", "share_of_atoms": 0.7}, {"formula": "Rh", "share_of_atoms": 0.3}], "energy_above_that_mixture_meV_per_atom": 55}, "structure": {"cell": {"a": 13.194, "b": 3.668, "c": 5.175, "beta": 101.63}, "sites": [["Rh", "2a", 0, 0, 0], ["Rh", "4i", 0.1976, 0, 0.6007], ["Cu", "2c", 0, 0, 0.5], ["Cu", "4i", 0.1996, 0, 0.0977], ["Cu", "4i", 0.3998, 0, 0.1944], ["Cu", "4i", 0.4017, 0, 0.6975]], "relaxed_in": "r²SCAN", "before_relaxation": {"source": "a calculated one from the Alexandria database", "space_group": "C2/m", "cell": {"a": 13.357, "b": 3.71, "c": 5.257, "beta": 101.46}, "sites": [["Rh", "2a", 0, 0, 0], ["Rh", "4i", 0.1975, 0, 0.5992], ["Cu", "2c", 0, 0, 0.5], ["Cu", "4i", 0.1998, 0, 0.0967], ["Cu", "4i", 0.3999, 0, 0.1948], ["Cu", "4i", 0.4017, 0, 0.6988]]}}, "notes_on_the_results": {"notes": ["No lower state came from starting with parallel or opposed spins."]}, "run_times": {"relaxation_and_ground_state": ["The learned potential PET-MAD, first guess at the structure, which DFT may not use (10 atoms): 12 s on 4 vCPUs (AMD EPYC).", "r²SCAN single point, 13 runs: from 13 s (10 atoms, 280 k-points, light settings) to 2.4 min (20 atoms, 144 k-points, spin-polarised, light settings) on 4 vCPUs, summing to 11 min.", "r²SCAN relaxation (10 atoms, 336 k-points, 6 steps): 40 s on 4 vCPUs (Intel Xeon 6975P-C).", "r²SCAN single point with band energies (10 atoms, 405 k-points, bands at 488 k-points): 35 s on 4 vCPUs (AMD EPYC 9R45).", "Together these used 49 vCPU-minutes."]}}